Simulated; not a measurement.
{"formula": "Zn3PI3", "space_group": "Pm", "property": "refractive index and optical absorption", "method": {"name": "r²SCAN+rVV10 by independent particles, moved to HSE06's gap, without excitons, local fields, phonons or spin–orbit coupling", "program": "dft", "known_error": "In our tests on 54 crystals with direct gaps over 1.2 eV, it missed the refractive index measured below the gap by 3% on average, while Abbe numbers were about a quarter too high, and absorption near the edge was often only half the measured."}, "notes": ["If p, d or f levels of I form a band edge, spin–orbit coupling mixes them, which can shrink the spread between polarisations.", "The onsets share the error of HSE06's gap. In our tests on 150 semiconductors to which it gave 1 to 4 eV, HSE06 missed the measured gap by 0.3 eV on average, and was up to about 1 eV too narrow in ionic ones.", "The remaining notes are on the crystal's structure and ground state.", "The gap in r²SCAN+rVV10 is typically 20 to 30% too narrow, by our tests.", "With spin–orbit coupling a gap in r²SCAN+rVV10 is usually too narrow, so it needn't be nearer the real one than the gap without."], "caution": "Some of these results are doubtful; see the notes after them.", "structure": {"cell": {"a": 6.858, "b": 4.112, "c": 7.256, "beta": 90.15}, "sites": [["Zn", "1a", 0, 0, 0], ["Zn", "1a", 0.4563, 0, 0.7357], ["Zn", "1b", 0.0295, 0.5, 0.5956], ["P", "1a", 0.1235, 0, 0.7078], ["I", "1a", 0.6235, 0, 0.0592], ["I", "1b", 0.1303, 0.5, 0.2142], ["I", "1b", 0.6257, 0.5, 0.547]], "relaxed_in": "r²SCAN+rVV10", "starting_structure": "a calculated one, made by putting other elements into a structure from the Materials Project or the Crystallography Open Database and relaxing it with the learned potential PET-OMat"}, "values": {"refractive_index_at_long_wavelengths": 2.34, "electronic_permittivity": 5.48, "refractive_index_at_589_nm": 2.47, "refractive_index_at_589_nm_by_polarisation": {"along b": 2.46, "at 42° from a": 2.47, "at 42° from c": 2.49}, "birefringence_at_long_wavelengths": 0.025, "birefringence_at_589_nm": 0.025, "abbe_number": 13, "onset_of_direct_absorption_at_1_per_μm_eV": 3.12, "onset_above_band_gap_eV": 0.05, "onset_of_direct_absorption_at_10_per_μm_eV": 3.93, "direct_absorption_at_589_nm_per_μm": 0, "efficiency_of_an_ideal_solar_cell_0.5_μm_thick_by_direct_absorption_percent": 3.3}, "ground_state": {"method": "r²SCAN+rVV10", "program": "dft", "energy_above_hull_meV_per_atom": 0, "magnetic_order": "none"}, "notes_on_the_results": {"notes": ["Every transition is moved up by 0.53 eV, which makes the least direct gap 3.07 eV, as in HSE06. That is also its band gap.", "The transition across r²SCAN+rVV10's least direct gap, at Γ, is allowed: its Kane energy 2|p|²/m is 7.66 eV, as a mean over polarisations. That is summed over the 2 transitions within about 0.03 eV of the lowest.", "Some polarisation reaches 1 per μm at 3.09 eV, and at 3.37 eV all of them do, a spread of 0.27 eV. The first polarisation lies along b and the last at 13° from a, 90° apart.", "Up to 10 eV, the mean ε₂, smoothed by 0.1 eV, has a peak of 9.3 at 5.1 eV.", "Sunlight (AM1.5G) offers 1.5 mA/cm² above the band gap of 3.07 eV, of which a film 500 nm thick on a mirror, with no reflection at its front, absorbs 1.3. With only the radiative loss of a perfect absorber with that gap, a film's efficiency would be 3.3%.", "Spin–orbit coupling, which is left out, narrows the least direct gap by 0.19 eV, and may move the onsets by as much."]}, "run_times": {"this_property": ["HSE06 single point with band energies (7 atoms, 54 k-points, bands at 7 k-points): 23 s on 16 vCPUs (AMD EPYC).", "r²SCAN+rVV10 single point with independent-particle optics (7 atoms, 80 k-points, 20-point k-mesh for the optics, 83 bands, k·p interpolation between the k-points): 65 s on 4 vCPUs (Intel Xeon).", "r²SCAN+rVV10 single point with independent-particle optics (7 atoms, 80 k-points, 1 k-point for the optics, 16 empty bands): 46 s on 4 vCPUs (Intel Xeon).", "Together these used 14 vCPU-minutes."]}}